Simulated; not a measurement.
{"formula": "BaCa2Bi2O7", "space_group": "I4/mmm", "property": "Bader charges", "method": {"name": "r²SCAN, with Bader's analysis of the density", "program": "our DFT code", "known_error": "In our tests on over 100 crystals, our DFT code's and VASP's mean charges of an element differed by 0.01 e in the median, and by about 0.3 e at most, in perchlorates, where our DFT code's match a calculation with all the electrons."}, "notes": ["Sites are numbered by element in the order of the structure's list, and are given only where an element's atoms differ by 0.05 e or more.", "A Bader charge is not an oxidation state: in a salt it's usually smaller, and in an alloy it also counts how the atoms share the space.", "Our own script averages the atoms' charges, and gives any maximum of the density on a bond between two like atoms of a non-metal or metalloid to those atoms.", "Electrons between the atoms, as in an electride, count as an atom's unless the density has a maximum there.", "The values leave out spin–orbit coupling."], "caution": "The crystal's structure or ground state is in some doubt; see the notes after the results.", "values": {"mean_charges_e": {"Ba": 1.64, "Ca": 1.55, "Bi": 2.17, "O": -1.3}, "charges_of_unlike_sites_e": {"O1": -1.27, "O2": -1.38, "O3": -1.27}, "mean_basin_volumes_Å3": {"Ba": 26.0, "Ca": 11.5, "Bi": 15.0, "O": 16.1}}, "structure": {"cell": {"a": 4.508, "c": 18.85}, "sites": [["Ba", "2a", 0, 0, 0], ["Ca", "4d", 0, 0.5, 0.25], ["Bi", "4e", 0, 0, 0.3867], ["O", "2b", 0, 0, 0.5], ["O", "4e", 0, 0, 0.2686], ["O", "8g", 0, 0.5, 0.1162]], "relaxed_in": "r²SCAN", "starting_structure": "a calculated one from the Alexandria database"}, "ground_state": {"method": "r²SCAN", "program": "our DFT code", "energy_above_hull_meV_per_atom": 102, "magnetic_order": "none"}, "notes_on_the_results": {"notes": ["The remaining notes are on the crystal's structure and ground state.", "The crystal's relaxation began in space group Imm2 with 12 atoms in the primitive cell, and ended within 0.03 Å of the higher symmetry of space group I4/mmm.", "By the formula's charges, its Bi has a partly filled s shell, so in the real crystal those ions may split into two valences and open a gap. In our tests BaBiO₃, SrBiO₃ and BiO₂ were metals with one Bi site, but had gaps in lower forms with two."]}, "run_times": {"this_property": ["Our DFT code, r²SCAN single point with Bader charges (12 atoms, 512 k-points): 17 s on 16 vCPUs (AMD EPYC)."]}}